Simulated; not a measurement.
{"formula": "Ba2PtAg3In4", "space_group": "P-4m2", "property": "orbital make-up of the electronic states", "method": {"name": "r²SCAN, with Löwdin's projections of the states", "program": "our DFT code", "known_error": "In our tests on 61 crystals, our DFT code and VASP agreed within 0.05 eV on a centre and 1 point on a share nine times in ten, but another choice of orbitals often changes a share by 10 to 60% of itself, and typically moves a centre by 0.1 eV, or by 0.3 for an early metal's d and 0.7 for a metal's p."}, "notes": ["Our DFT code projects the states on free atoms' orbitals, made orthogonal by Löwdin's method, and our own script averages over energy, so counts and shares are approximate.", "A shell's centre is the mean energy of the middle 80% of its filled states, over all its element's atoms, and its marks are the means around their 10% and 90% points. Its count includes its share of the bonds, so a formally empty shell has one too.", "Energies are from the Fermi level, and states are counted down to −12 eV, or −17 for Ba 5p, In 5s and In 5p. A shell may have gaps between its marks, so its centre is a mean and needn't be a level. Weight in a distant band can pull a mark far out, and the centre too.", "Densities of states are of both spins, and are converged to about 5%, except beside narrow peaks and in dips. Those at the Fermi level are averaged over about 0.1 eV, so beside a steep edge they take in its tail.", "The rest of the states lies in shells that aren't named, such as most elements' outer s, or in no orbital, as between the atoms. Most metals' empty p shells aren't projected on, so their neighbours' counts and shares take in part of that weight.", "The empty d shell of Ba is projected on for the shares, and not for the counts.", "The d shell of Ba is wide enough to take in part of the neighbours' states, so its weight at the Fermi level can be too high.", "These states are calculated without spin–orbit coupling, which would split Ba 5p, In 5p and Pt 5d."], "structure": {"cell": {"a": 4.84, "c": 11.299}, "sites": [["Ba", "2g", 0, 0.5, 0.2385], ["Pt", "1a", 0, 0, 0], ["Ag", "1b", 0.5, 0.5, 0], ["Ag", "2g", 0, 0.5, 0.6375], ["In", "1c", 0.5, 0.5, 0.5], ["In", "1d", 0, 0, 0.5], ["In", "2g", 0, 0.5, 0.8881]], "relaxed_in": "r²SCAN", "starting_structure": "a calculated one from the Alexandria database"}, "values": {"filled_shells": {"Ba 5p": {"electrons_per_atom": 6.0, "centre_eV": -13.8, "lower_mark_eV": -13.9, "upper_mark_eV": -13.6}, "Pt 5d": {"electrons_per_atom": 9.2, "centre_eV": -2.85, "lower_mark_eV": -3.8, "upper_mark_eV": -1.7}, "Ag 4d": {"electrons_per_atom": 9.8, "centre_eV": -5.05, "lower_mark_eV": -5.7, "upper_mark_eV": -4.4}, "In 5s": {"electrons_per_atom": 1.4, "centre_eV": -5.4, "lower_mark_eV": -7.4, "upper_mark_eV": -1.5}, "In 5p": {"electrons_per_atom": 2.4, "centre_eV": -2.3, "lower_mark_eV": -6.1, "upper_mark_eV": -0.2}}, "states_at_the_fermi_level_per_eV_per_atom": 0.55, "mean_states_per_eV_per_atom_in_ranges_from_the_fermi_level": {"−1.5 to 0 eV": 0.46, "−0.3 to 0 eV": 0.58, "0 to 0.3 eV": 0.53, "0 to 1.5 eV": 0.47}, "shares_at_the_fermi_level_percent": {"In 5p": 55, "Ba 5d": 22, "Pt 5d": 5, "In 5s": 5, "Ag 4d": 4, "the rest": 9}, "states_at_the_fermi_level_per_eV_per_atom_of_its_element": {"Ba 5d": 0.62, "Pt 5d": 0.27, "Ag 4d": 0.066, "In 5s": 0.065, "In 5p": 0.77}}, "ground_state": {"method": "r²SCAN", "program": "our DFT code", "energy_above_hull_meV_per_atom": 56, "magnetic_order": "none"}, "notes_on_the_results": {"notes": ["Within 1.5 eV of the Fermi level the density of states, per eV and atom and averaged over about 0.1 eV, is highest (0.60) at −0.10 eV. Within 1.5 eV of the Fermi level it is lowest (0.23) at −1.45 eV."]}, "run_times": {"this_property": ["Our DFT code, r²SCAN single point with density of states, 2 runs (10 atoms, 256 k-points, 1,176-point k-mesh for the density of states): 47 to 51 s each on 16 vCPUs (AMD EPYC).", "Of these, the runs added for the analysis of the shells (methods run: r²SCAN) used 13 vCPU-minutes.", "Of these, the runs added for the analysis of the Fermi level (methods run: r²SCAN) used 14 vCPU-minutes.", "A calculation may also rest on runs that weren't added for it."]}}